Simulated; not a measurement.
{"formula": "CeO2", "space_group": "Fm-3m", "property": "the phonon spectrum, its stability, and the vibrational entropy and zero-point energy", "method": {"name": "harmonic phonons, starting from the crystal as relaxed in r²SCAN", "program": "dft", "settings": {"functional": "PBEsol"}, "run_in": "PBEsol", "as_run": ["The crystal was first relaxed again in that method, from 13.40 to 13.11 Å³ per atom.", "The LO–TO splitting is from Born charges and ε∞ found by perturbation theory with PBEsol."], "by_quantity": ["standard entropy: PBEsol, harmonic, at 298 K, on the crystal relaxed again in that", "heat capacity: PBEsol, harmonic, at constant volume, at 298 K, on the crystal relaxed again in that", "highest phonon at Γ without LO–TO splitting: PBEsol, harmonic, on the crystal relaxed again in that"], "in_general": "Force constants come from frozen waves, after relaxing the crystal again if the functional is another, and the LO–TO splitting from Born charges. Anharmonicity is left out, so a structure that heat keeps stable can have imaginary modes. Soft modes depend strongly on the cell, and therefore on the functional. Nine in ten simple crystals' entropies lie within 6% of measured ones (76 tests; CRC Handbook; Robie and Hemingway, 1995). The DFT code gives the forces and Born charges. Our own scripts find the force constants and frequencies at the calculated wavevectors. phonopy interpolates between them, and the scripts sum over its modes."}, "notes": ["Dispersion: every mode's frequency in cm⁻¹ along three lines from Γ, in the reciprocal axes of the conventional cell, up to the wave that doubles the primitive cell. A point with * is interpolated. At ζ = 0 the modes have the field of a long wave along that line."], "values": {"has_no_imaginary_phonon_by_PBEsol": true, "lowest_optical_phonon_at_Γ_(negative_if_imaginary)_by_PBEsol_in_cm⁻¹": 276, "highest_phonon_at_Γ_without_the_LO_shift_by_PBEsol_in_cm⁻¹": 434, "lowest_phonon_among_the_waves_that_double_the_cell_(negative_if_imaginary)_by_PBEsol_in_cm⁻¹": 116, "most_imaginary_phonon_(negative_or_0_if_there_is_none)_by_PBEsol_in_cm⁻¹": 0, "top_of_the_phonon_spectrum_by_PBEsol_in_cm⁻¹": 572, "mean_phonon_frequency_by_PBEsol_in_cm⁻¹": 299, "ratio_of_the_lowest_phonon_gap's_upper_edge_to_its_lower_(1_if_there_is_no_gap)_by_PBEsol": 1.09, "zero-point_energy_by_PBEsol_in_meV_per_atom": 55.6, "vibrational_entropy_at_298_K_by_PBEsol_in_J/(K·mol_of_atoms)": 21.4, "harmonic_heat_capacity_at_298_K_by_PBEsol_in_J/(K·mol_of_atoms)": 20.6}, "structure": {"cell": {"a": 5.438}, "sites": [["Ce", "4a", 0, 0, 0], ["O", "8c", 0.25, 0.25, 0.25]], "relaxed_in": "r²SCAN", "starting_structure": "a measured one from the Crystallography Open Database"}, "notes_on_the_results": {"notes": ["Harmonic phonons with PBEsol, by frozen waves at 19 distinct wavevectors, interpolated by phonopy from a superlattice that is at least 21 Å across. The crystal was first relaxed again in that method, from 13.40 to 13.11 Å³ per atom. The calculation is without spin, as the crystal had no moments in r²SCAN. The LO–TO splitting is from Born charges and ε∞ found by perturbation theory with PBEsol.", "Structure in PBEsol: {\"group\": \"Fm-3m\", \"cell\": {\"a\": 5.398}, \"sites\": [[\"Ce\", \"4a\", 0, 0, 0], [\"O\", \"8c\", 0.25, 0.25, 0.25]]} Neighbours: Ce has 8 O at 2.34 Å [CeO₈ cube]. O has 4 Ce at 2.34 Å. The shortest Ce–Ce distance is 3.82 Å.", "Stability: no mode is imaginary at the wavevectors that were calculated, and the interpolation finds none between them, though it can miss a weak instability to a uniform strain.", "At Γ the optical modes are at 276 (×3) and 434 (×3) cm⁻¹. That is without the field of a longitudinal wave, with which the highest is 531 cm⁻¹. The whole spectrum's top is 572 cm⁻¹.", "On the zone's boundary, where a wave doubles the cell, the lowest mode at each point is 116 cm⁻¹ at L and 134 cm⁻¹ at X. The softest has 98% of its kinetic energy on Ce, and moves the atoms mostly across the wavevector. Ce moves furthest.", "Branches, with each element's share of their kinetic energy: 8 from 0 to 463 cm⁻¹ (63% O, 37% Ce); 1 from 506 to 572 cm⁻¹ (96% O). The gap between them is 43 cm⁻¹ wide, and the frequency of its upper edge is 1.09 times that of its lower edge.", "The mean frequency is 299 cm⁻¹. By element it is 161 for Ce and 368 for O. At 298 K the root-mean-square displacement along one axis is 0.058 Å for Ce and 0.078 Å for O.", "The zero-point energy is 55.6 meV per atom, and the vibrational free energy, with it, is 26 meV per atom at 298 K, −68 at 600 K and −249 at 1000 K. At 298 K the entropy is 21.4 and the heat capacity at constant volume 20.6 J/(K·mol of atoms), which is 83% of 3R. These leave out anharmonicity and thermal expansion.", "Along (ζ, 0, 0), ζ = 0: 0 (×3), 276 (×2), 434 (×3), 531; ζ = 1/4: 44 (×2), 105, 271 (×2), 408, 435 (×2), 536; ζ = 1/2: 85 (×2), 189, 256 (×2), 335, 438 (×2), 550; ζ = 3/4: 119 (×2), 235, 240 (×2), 241, 438 (×2), 566; ζ = 1: 134 (×2), 177, 232 (×2), 258, 438 (×2), 572.", "Along (ζ, ζ, 0), ζ = 0: as above; ζ = 1/4: 66, 80, 127, 264, 299, 409, 412, 437, 530; ζ = 1/2: 117, 142, 190, 233, 346, 351, 360, 446, 534; ζ = 3/4: 130, 169, 191, 215, 273, 280, 417, 444, 558; ζ = 1: 134 (×2), 177, 232 (×2), 258, 438 (×2), 572.", "Along (ζ, ζ, ζ), ζ = 0: as above; ζ = 1/8*: 49 (×2), 80, 281 (×2), 429, 429 (×2), 527; ζ = 1/4: 87 (×2), 148, 295 (×2), 413 (×3), 522; ζ = 3/8*: 110 (×2), 193, 319 (×2), 390 (×2), 403, 512; ζ = 1/2: 116 (×2), 208, 339 (×2), 371 (×2), 401, 506."]}, "run_times": {"this_calculation": ["PBEsol single point, 43 runs: from 1 s (3 atoms, 6×6×6 k-mesh) to 1.7 min (24 atoms, 64 k-points) on 4 vCPUs, summing to 30 min.", "PBEsol relaxation (3 atoms, 6×6×6 k-mesh, 5 steps): 2 s on 4 vCPUs (Intel Xeon).", "PBEsol single point with band energies, 2 runs (3 atoms, 6×6×6 k-mesh): 1 s (bands at 22 k-points) and 5 s (bands at 69 k-points) on 4 vCPUs (Intel Xeon).", "PBEsol DFPT permittivity and Born charges with their ground state (3 atoms, 7×7×7 k-mesh, 8×8×8 k-mesh for the field's response in a reduced basis): 23 s on 4 vCPUs (Intel Xeon).", "phonopy, phonon spectrum and thermal properties from given force constants (3 atoms): 3 s on 4 vCPUs (AMD EPYC).", "phonopy, phonon dispersion from given force constants (3 atoms): 2 s on 4 vCPUs (AMD EPYC).", "Together these used 2.0 vCPU-hours."]}}